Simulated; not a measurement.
{"formula": "Ti2FePtSb2", "space_group": "I-42d", "property": "point defect", "of": {"defect": "Te on Sb's site"}, "method": {"name": "r²SCAN supercell at one k-point, searched from several starting structures in PBEsol, corrected for its size, and set against HSE06's band edges", "program": "VASP 6.6.1, with our DFT code for the band edges and the permittivity, and pydefect 0.10.1 for the correction"}, "notes": ["Charges from +1 to −1 were calculated, in a supercell of 60 atoms whose images lie 11.3 Å apart. There, at one mean-value k-point, away from Γ, VASP relaxed eleven defect structures with PBEsol, and then, with r²SCAN, the best at each charge that the defect held. A relaxation stops, often at its first step in the second functional, once it is predicted to gain under 4 meV more in the first or 8 meV in the second, and that gain is counted. One that runs out of steps may have up to 50 meV left. The size correction (after Kumagai and Oba) uses a static permittivity of 32 to 34 by axis.", "Only the nearest neighbours are listed, so longer bonds may be left out. HSE06 may make the gap of a non-magnetic compound of Fe far too wide, as it does pyrite's by over 1 eV, so levels may lie nearer one edge or both than is given. The edges' error also passes into the formation energies of charged states, and of those with a shallow or localised carrier."], "caution": "The crystal's structure or ground state is in some doubt; see the notes after the results.", "structure": {"cell": {"a": 6.056, "c": 11.966}, "sites": [["Ti", "8d", 0.2374, 0.25, 0.125], ["Fe", "4a", 0, 0, 0], ["Pt", "4b", 0, 0, 0.5], ["Sb", "8d", 0.769, 0.25, 0.125]], "relaxed_in": "r²SCAN", "starting_structure": "a calculated one from the Open Quantum Materials Database"}, "values": {"host_band_gap_eV": 1.59, "stable_charges": [1, 0], "further_charges_may_be_stable": true, "transition_levels": [{"charges": "+1/0", "above_valence_band_eV": 1.58, "below_conduction_band_eV": 0.01, "kind": "shallow donor"}], "formation_energy_with_fermi_level_at_valence_band_top_eV": {"+1": -0.13, "0": 1.46}, "formation_energy_with_fermi_level_in_mid_gap_eV": 0.67, "growth_for_these_energies": {"favours_the_defect": "most", "chemical_potentials_from_elements_at_0_K_eV": {"Te": -0.84, "Sb": -0.63}, "in_equilibrium_with": ["elemental Fe", "solid Ti₃Pt₄Sb₄ from OQMD", "solid TiPt from the Materials Project", "solid Ti₃Te₄ from the Materials Project"]}}, "ground_state": {"method": "r²SCAN", "program": "our DFT code", "energy_above_hull_meV_per_atom": 0, "magnetic_order": "none"}, "notes_on_the_results": {"notes": ["Aligned by the mean electrostatic potential, HSE06's valence-band top lies 0.26 eV below r²SCAN's, and its conduction-band bottom 0.29 eV above r²SCAN's, whose gap is 1.05 eV with the supercell's settings. These values leave out spin–orbit coupling, which narrows the ground state's gap by 0.05 eV. Unless it is said below, a deep level stays put while those edges move, so its depth changes by that edge's shift.", "The level (+1/0) is shallow: no deeper state of its electron was found by a search that began in PBEsol, and a hydrogen-like model with a calculated band mass of 0.83 free-electron masses binds it by roughly 0.011 eV.", "At a charge of +1, it has 2 Fe at 2.51 Å, 2 Pt at 2.69 Å and 5 Ti at 2.85 to 3.06 Å, where Sb had 2 Fe at 2.55 Å, 2 Pt at 2.68 Å and 5 Ti at 2.84 to 3.03 Å.", "This method can miss carriers that trap themselves on low-spin Co in its oxides, so it may miss one on Fe and Pt here, and a shallow level may in truth be deep. At a charge of −1 the extra electrons spread widely from each of the search's usual starting structures that settled in PBEsol, whose conduction band lies too low. So four distorted starting structures were relaxed again at a k-point where that band lies 0.16 eV higher. None gave a settled structure with those electrons localised in the gap. A DX centre isn't ruled out.", "With the Fermi level less than 0.13 eV above the valence-band top its energy is below zero, so it would form until it had pushed the Fermi level back.", "The remaining notes are on the crystal's structure and ground state.", "Without spin–orbit coupling, a narrow gap in r²SCAN of a compound of Sb, Te, Hg or Tl can be too wide as well as too narrow."], "on_the_method": {"known_error": "Twenty donors' levels were 0.15 eV from measured ones on average, but the seven deeper than 0.1 eV were 0.4 off and the worst 1.4; formation energies were 0.5 eV off for Schottky and Frenkel pairs, nearly all in halides, and a like calculation of neutral oxygen vacancies was 0.8 eV off."}}, "run_times": {"this_property": ["Our DFT code, r²SCAN single point (12 atoms, 75 k-points): 9 s on 4 vCPUs (AMD EPYC).", "Our DFT code, HSE06 single point with band energies (12 atoms, 75 k-points, bands at 4 k-points): 1.8 min on 16 vCPUs (AMD EPYC).", "Our DFT code, r²SCAN single point with band energies (12 atoms, 5×5×5 k-mesh, bands at 4 k-points): 9 s on 4 vCPUs (AMD EPYC).", "Our DFT code, r²SCAN DFPT Γ-point phonons, permittivity and Born charges with their ground state (12 atoms, 5×5×5 k-mesh, further k-points of its own for the field's response): 55 s on 16 vCPUs (AMD EPYC).", "pydefect, finite-size charge corrections, 9 runs: 2 to 3 s each on 4 vCPUs (AMD EPYC), summing to 24 s.", "Its runs, timed or not, include those on the perfect crystal, and any on an element, but not those behind its hull of competing phases."]}}